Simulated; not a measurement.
{"formula": "BaGa2O3S", "space_group": "Imm2", "property": "Seebeck coefficient against doping and temperature", "of": {"carriers": "electrons"}, "method": {"name": "Boltzmann equation at a constant relaxation time, on HSE06's bands with spin–orbit coupling, as our own script fitted them to its levels and r²SCAN's", "program": "The DFT code and BoltzTraP2 26.3.1", "known_error": "In our only tests with gaps over 1 eV in r²SCAN, on three oxides and TiCoSb, whose gaps reach 2.2 eV, it fell short of all 14 measured coefficients, typically by a third."}, "notes": ["BoltzTraP2 interpolated the bands from 112 k-points that symmetry leaves distinct, and misses further points near the edges by about 1 meV.", "Each mass is that of one parabolic band with as many electrons and the same conductivity or Seebeck coefficient.", "The values without an axis are for grains of all orientations side by side.", "While one sign of carrier conducts, the coefficient depends on how the relaxation time changes with energy, and not on its length. The second set of values has scattering in proportion to the density of states, which in doped crystals missed measurements by more, nearly always falling short, and sometimes had the wrong sign.", "The highest power factor is sought among the dopings of 10¹⁷ to 10²¹ per cm³ that give the coefficient the carriers' own sign, and leave the Fermi level within 0.5 eV of the gap.", "Doping only moves the Fermi level in the static crystal's bands, which is crude at 10²¹ per cm³. Phonon drag and polarons are left out, and whether the crystal can be so doped or so heated isn't calculated.", "The remaining notes are on the crystal's structure and ground state.", "The gap in r²SCAN is typically 20 to 30% too narrow, by our tests."], "caution": "Some of these results are doubtful; see the notes after them.", "structure": {"cell": {"a": 8.957, "b": 9.911, "c": 5.509}, "sites": [["Ba", "2a", 0, 0, 0], ["Ba", "2b", 0, 0.5, 0.3278], ["Ga", "8e", 0.1951, 0.1879, 0.4879], ["O", "4d", 0, 0.2017, 0.3883], ["O", "8e", 0.2176, 0.1717, 0.8188], ["S", "4c", 0.304, 0, 0.3303]], "relaxed_in": "r²SCAN", "starting_structure": "a calculated one, made by putting other elements into a structure from the Materials Project or the Crystallography Open Database and relaxing it with the learned potential PET-OMat"}, "values": {"net_doping_per_cm3": [1e+18, 1e+19, 1e+20, 1e+21], "seebeck_coefficient_microvolt_per_K": {"300 K": [-359, -174, -50, null], "600 K": [-450, -256, -96, null], "900 K": [-504, -308, -134, null]}, "seebeck_coefficient_with_scattering_by_density_of_states_microvolt_per_K": {"300 K": [-310, -132, -28, null], "600 K": [-399, -208, -59, null], "900 K": [-450, -256, -87, null]}, "seebeck_coefficient_by_axis_microvolt_per_K": {"a": {"300 K": [-359, -173, -50, null], "600 K": [-449, -255, -95, null], "900 K": [-503, -307, -132, null]}, "b": {"300 K": [-360, -174, -51, null], "600 K": [-452, -258, -98, null], "900 K": [-507, -311, -137, null]}, "c": {"300 K": [-359, -173, -50, null], "600 K": [-449, -256, -95, null], "900 K": [-503, -307, -132, null]}}, "conductivity_over_relaxation_time_1e18_per_ohm_m_s": {"300 K": [0.078, 0.77, 7.0, null], "600 K": [0.075, 0.74, 6.9, null], "900 K": [0.071, 0.71, 6.6, null]}, "conductivity_over_relaxation_time_by_axis_1e18_per_ohm_m_s": {"a": {"300 K": [0.073, 0.72, 6.5, null], "600 K": [0.07, 0.69, 6.4, null], "900 K": [0.066, 0.66, 6.1, null]}, "b": {"300 K": [0.08, 0.79, 7.3, null], "600 K": [0.077, 0.76, 7.2, null], "900 K": [0.074, 0.74, 7.0, null]}, "c": {"300 K": [0.081, 0.8, 7.2, null], "600 K": [0.077, 0.76, 7.0, null], "900 K": [0.073, 0.73, 6.8, null]}}, "fermi_level_above_the_conduction_band_bottom_eV": {"300 K": [-0.04, 0.03, 0.21, null], "600 K": [-0.14, -0.01, 0.2, null], "900 K": [-0.26, -0.08, 0.17, null]}, "conductivity_mass_in_electron_masses": {"300 K": [0.36, 0.37, 0.4, null], "600 K": [0.38, 0.38, 0.41, null], "900 K": [0.4, 0.4, 0.42, null]}, "seebeck_mass_in_electron_masses": {"300 K": [0.35, 0.35, 0.37, null], "600 K": [0.36, 0.36, 0.37, null], "900 K": [0.36, 0.36, 0.37, null]}, "highest_power_factor_over_relaxation_time_1e10_W_per_m_K2_s": {"300 K": 2.4, "600 K": 6.6, "900 K": 12}, "doping_at_that_power_factor_per_cm3": {"300 K": 2e+19, "600 K": 5e+19, "900 K": 9e+19}, "seebeck_coefficient_at_that_power_factor_microvolt_per_K": {"300 K": -131, "600 K": -136, "900 K": -138}, "gap_of_these_bands_eV": 4.37}, "ground_state": {"method": "r²SCAN", "program": "dft", "energy_above_hull_meV_per_atom": 14, "magnetic_order": "none"}, "notes_on_the_results": {"notes": ["The bands are r²SCAN's, corrected by a fit to HSE06's own levels at 38 k-points. Near the edges the fit misses a point that is left out of it by about 4 meV, on average.", "The bands have a gap of 4.37 eV, against a gap of 3.59 eV in r²SCAN with spin–orbit coupling.", "Within 0.3 eV of their bottom, the conduction bands have minima at Γ (one valley).", "A null Seebeck coefficient at one doping is where the Fermi level would lie over 0.5 eV beyond the gap, which wasn't calculated."]}, "run_times": {"this_property": ["r²SCAN+SOC single point with band energies, 4 runs (14 atoms, 45 k-points): from 15 s (bands at 38 k-points) to 84 s (bands at 94 k-points) on 16 vCPUs, summing to 2.2 min.", "Gaussian-process model of a hybrid's correction to the bands, 3 runs: 1 to 2 s each on 4 vCPUs (AMD EPYC), summing to 4 s.", "HSE06+SOC single point with band energies, 2 runs (14 atoms, 3×3×3 k-mesh, light settings): 2.9 min (bands at 18 k-points) and 3.7 min (bands at 12 k-points) on 16 vCPUs (AMD EPYC).", "BoltzTraP2, band interpolation and Boltzmann transport (14 atoms, 18 bands, 112 irreducible k-points): 9 s on 4 vCPUs (AMD EPYC).", "BoltzTraP2, band interpolation and search for valleys (14 atoms, 18 bands, 112 irreducible k-points): 4 s on 4 vCPUs (AMD EPYC).", "Together these used 2.4 vCPU-hours."]}}